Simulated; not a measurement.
{"formula": "FeO", "space_group": "R-3m", "property": "a calculation that gave no result", "of": "relaxed structure and ground state", "method": {"name": "HSEsol", "program": "dft", "in_general": "The crystal is relaxed with density functional theory in a plane-wave PAW code, using HSEsol, a hybrid of PBEsol with a quarter of exact exchange at short range, with spin. DFT starts from a learned potential's guess (PET-MAD or PET-OMat) where that lies near the starting structure, and from the starting structure too where the guess goes far. A few collinear magnetic orders are tried wherever a moment survives, and the relaxation keeps the starting symmetry unless such an order lowers it. All this is at 0 K, for perfectly ordered crystals, without zero-point energy, spin–orbit coupling, a Hubbard U or long-range dispersion forces. Here r²SCAN relaxes each crystal first and searches its magnetic orders. HSEsol then relaxes it again on a coarser k-mesh, and its energy is corrected to the usual mesh by the change that r²SCAN shows between the two. In HSE06, where we tested it, that leaves an error of about 2 meV per atom in an insulator, and up to 20 in a metal. Where both functionals give a crystal no moments and a gap of over 0.15 eV, and r²SCAN shows that the coarser mesh displaces its structure, that is corrected in the same way.", "caveats": ["Real wüstite lacks some of its Fe. This is ideal FeO, starting from the slightly rhombohedral cell that was measured at 10 K."]}, "notes": ["Its times may leave out other runs that it had begun."], "structure": {"relaxed_in": null, "starting_structure": "a measured one from the Crystallography Open Database", "before_relaxation": {"space_group": "R-3m", "cell": {"a": 3.037, "c": 7.553}, "sites": [["Fe", "3a", 0, 0, 0], ["O", "3b", 0, 0, 0.5]]}}, "notes_on_the_results": {"notes": ["It was stopped before it finished."]}, "run_times": {"this_calculation": ["r²SCAN single point, 14 runs: from 3 s (2 atoms, 1,024 k-points, spin-polarised, light settings) to 4.4 min (8 atoms, 128 k-points, spin-polarised) on 4 vCPUs (Intel Xeon), summing to 9.6 min.", "r²SCAN single point (8 atoms, 3,456 k-points, spin-polarised): 56 s on 16 vCPUs (Intel Xeon).", "r²SCAN relaxation (2 atoms, 16×16×16 k-mesh, spin-polarised, 13 steps): 5.4 min on 4 vCPUs (Intel Xeon).", "r²SCAN relaxation, 6 runs (spin-polarised): from 33 s (4 atoms, 864 k-points, 11 steps) to 8.8 min (8 atoms, 432 k-points, 18 steps) on 16 vCPUs, summing to 30 min.", "r²SCAN relaxation, 3 runs (8 atoms, spin-polarised): from 3.5 min (3,456 k-points, 2 steps) to 14 min (3,456 k-points, 14 steps) on 32 vCPUs, summing to 21 min.", "r²SCAN relaxation, with its SCF unconverged, 4 runs (8 atoms, spin-polarised): from 45 s (432 k-points, 5 steps) to 19 min (3,456 k-points, 6 steps) on 16 vCPUs, summing to 29 min.", "r²SCAN+U single point, 21 runs: from 2 s (2 atoms, 7×7×7 k-mesh, light settings) to 23 s (2 atoms, 8×8×8 k-mesh, spin-polarised) on 4 vCPUs (AMD EPYC), summing to 2.1 min.", "r²SCAN+U search for the lowest filling of the orbitals, 2 runs (spin-polarised, light settings): 3 s (4 atoms, 64 k-points) and 6 s (2 atoms, 5×5×5 k-mesh) on 4 vCPUs (AMD EPYC).", "HSEsol single point, unfinished, 2 runs (8 atoms, 1,024 k-points, spin-polarised): 5.0 h each on 16 vCPUs.", "PBEsol+U single point, 8 runs (spin-polarised): from 1 s (2 atoms, 5×5×5 k-mesh) to 5 s (8 atoms, 36 k-points) on 4 vCPUs (AMD EPYC), summing to 18 s.", "PBEsol+U search for the lowest filling of the orbitals, 3 runs (spin-polarised, light settings): from 5 s (2 atoms, 5×5×5 k-mesh) to 49 s (8 atoms, 36 k-points) on 4 vCPUs (AMD EPYC), summing to 74 s.", "HSEsol single point, 4 runs (spin-polarised): from 3.5 min to 10 min (both of those: 4 atoms, 2,048 k-points) on 16 vCPUs, summing to 25 min.", "Together these used 195 vCPU-hours."]}}